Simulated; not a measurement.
{"formula": "Zn3Al4", "space_group": "P6/mmm", "property": "electric field gradients and quadrupole couplings", "method": {"name": "r²SCAN", "program": "dft", "known_error": "In our tests on 74 crystals, 83 quadrupole couplings of various elements lay typically 10% from the measured ones, and within 25% four times in five, though small ones can be far off."}, "notes": ["The gradients are for atoms at rest. Vzz is the tensor's principal value of largest size. A coupling is the size of eQVzz/h, for the isotope's tabulated quadrupole moment Q (Stone, IAEA, INDC(NDS)-0833, 2021). A site's number counts its element's sites in the structure's order."], "caution": "Some of these results are doubtful; see the notes after them.", "structure": {"cell": {"a": 4.933, "c": 5.198}, "sites": [["Zn", "3f", 0.5, 0, 0], ["Al", "2d", "1/3", "2/3", 0.5], ["Al", "2e", 0, 0, 0.258]], "relaxed_in": "r²SCAN", "starting_structure": "a calculated one from the Alexandria database"}, "values": {"sites": {"Zn": {"Vzz_1e21_V_per_m2": 3.17, "asymmetry": 0.55, "isotope": "67Zn", "quadrupole_coupling_size_MHz": 9.34, "highest_NQR_line_MHz": 2.66}, "Al1": {"Vzz_1e21_V_per_m2": 1.24, "asymmetry": 0.0, "Vzz_axis": "along c", "isotope": "27Al", "quadrupole_coupling_size_MHz": 4.4, "highest_NQR_line_MHz": 1.32}, "Al2": {"Vzz_1e21_V_per_m2": -1.95, "asymmetry": 0.0, "Vzz_axis": "along c (towards a neighbouring Al)", "isotope": "27Al", "quadrupole_coupling_size_MHz": 6.9, "highest_NQR_line_MHz": 2.07}}}, "ground_state": {"method": "r²SCAN", "program": "dft", "energy_above_hull_meV_per_atom": 104, "magnetic_order": "none"}, "notes_on_the_results": {"notes": ["By Löwdin's projections, Al1's p orbital along the axis of Vzz holds 0.90 electrons, and the two across it 0.73 each on average; Al2's p orbital along the axis of Vzz holds 0.82 electrons, and the two across it 0.83 each on average. These counts move charge from anions to cations, so they compare only between sites with like neighbours, and to about 0.03 electron. In our tests an imbalance of under 0.2 electron followed the gradient poorly.", "At Zn, a coarser mesh of k-points may change the gradient by up to a quarter, or by 0.04 × 10²¹ V/m² where it is small."]}, "run_times": {"this_property": ["r²SCAN single point with electric field gradients (7 atoms, 4,624 k-points): 10 s on 16 vCPUs (Intel Xeon).", "r²SCAN single point with electric field gradients (7 atoms, 2,028 k-points): 22 s on 4 vCPUs (Intel Xeon).", "r²SCAN single point (7 atoms, 10×10×10 k-mesh): 17 s on 4 vCPUs (Intel Xeon).", "Together these used 5.3 vCPU-minutes."]}}